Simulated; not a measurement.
{"step": "Ti(CH3)2Cp2* → Ti(cyclo[CCHCHCHCH])(CH3)2(Cp)* + H*", "covered_by": "Si*, 16 in the cell, or 8.8 a nm²", "abbreviations": {"Cp": "cyclopentadienyl, C5H5"}, "face": "C54-TiSi₂(111)", "about": "Part of a network of reactions for the thermal atomic layer deposition of TiSi2 on itself. The slab was cut from the crystal at rev-vdW-DF2's lattice (a = 4.805, b = 8.267, c = 8.541 Å), and is 6.9 Å thick, with its lowest 42% of atoms held and Si outermost. In rev-vdW-DF2 it had the lowest surface energy of 26 endings of 9 low-index faces that aren't polar, each in its smallest cell, at chemical potentials midway between those of the film's equilibria with its two neighbouring solids. In rev-vdW-DF2's tests of this slab with Cl, CO and an adatom, a finer k-mesh than the energies' moved an energy of adsorption by up to 0.01 eV (1.1%), a wider cell (where the site was the same) by 0.006 eV (0.5%), and more held layers by 0.04 eV (3.5%), where the percentages are of those energies' mean size. The film is taken to be this form of the crystal, though it may grow in another, or be amorphous.", "method": "Plane-wave PAW DFT in our DFT code. rev-vdW-DF2 made the structures and vibrations, from starts that learned potentials proposed, and r²SCAN+rVV10, optB88-vdW and RPBE are single points on those structures. optB88-vdW is close kin to rev-vdW-DF2, so their agreement shows little. RPBE has no dispersion, so it binds large fragments too weakly, to the slab and to each other. A star marks what is adsorbed. Energies are electronic, with no zero-point energy unless they say so. PET-MAD ran with D3 dispersion. The slab is Ti32Si64, with its lowest 40 atoms held, in a cell of 1.82 nm² by 27.5 Å, with a dipole correction. Its k-mesh is 2×2 shifted for structures and 2×2 shifted for energies, which are extrapolated from a Gaussian smearing of 0.2 eV. Each energy had a search for lower electronic states. rev-vdW-DF2's also tested for a magnet, and the other methods have spin only where it found one. In a bond or a structure the slab's atoms are marked (s) and the layer's (l), and z is from the slab's highest atom under the layer alone. Atoms count as bonded within 1.22 times the sum of their covalent radii plus 0.1 Å, and hollows of different stacking aren't told apart. Wavenumbers are with the slab held still, so by the reduced mass the stretch of a bond to one of its atoms is too low, by up to about half where that atom is much the lighter. The layer is held still too, so the stretch of a heavy atom's bond to one of its light atoms can be several times too low. The layer serves as the surface. Its atoms stay near their places in the lowest arrangement found in which all touch the slab, and none of the slab's moves by over about 1.8 Å. Each energy is taken against that layer alone. Whatever the equation names is added to the whole layer. Whether such a layer would form, or last at a process's temperature, isn't tested here. Each reactant and product is at its lowest found, in a cell of its own with the whole layer. But Ti(CH3)2Cp2* was sought by landing the free molecule, so a lower form may lie behind a barrier. A path may pass through such a form, and the values still count from the given one.", "the_layer_alone_in_rev-vdW-DF2": {"copies_by_their_bonds": {"Si to 2 Si and 1 Ti": 7, "Si to 4 Si and 2 Ti": 5, "Si to 2 Si and 2 Ti": 2, "Si to 3 Si and 2 Ti": 1, "Si to 1 Si and 1 Ti": 1}, "contacts_of_bonding_length_between_copies": {"Si–Si": 14}, "it_rebuilds_the_face": "It moves atoms of the slab by up to about 1.2 Å."}, "search": "The learned potential PET-MAD began 18 scans and 40 guesses with the bonds half made, and refined the lowest. DFT tried 3 of its lowest paths, and a lower one may exist. Moves between sites are taken to be faster than the step.", "known_errors": ["Against 15 barriers of small molecules on Ru, Rh, Ir and NiAl, derived from measurements (three are those of functionals that match molecular beams, one of them RPBE), the mean absolute error was 0.41 eV (46% of the mean size) in rev-vdW-DF2, 0.50 (55%) in r²SCAN+rVV10, 0.35 (39%) in optB88-vdW and 0.16 (18%) in RPBE. On average rev-vdW-DF2 put the 7 from the gas 0.56 eV (77%) too low, the 5 splittings on the surface 0.29 eV (31%) too low and the 3 recombinations 0.28 eV (22%) too high. In rev-vdW-DF2, 29 differences between them of over 0.2 eV (0.87 on average) were 58% off, and 86% had the right sign. So rev-vdW-DF2 missed our pass mark (0.2 eV and 25%, with differences under 50% off and 85% right in sign). RPBE met it. Trends between faces are barely tested. No measured case had a halogen, a precursor or a large ligand, or was on Mo or a silicide.", "In all 26 whole reactions that were checked against tabulated enthalpies (of metal halides, carbonyls and RuO₄), all four methods put the way from the gaseous precursor to the film too far uphill, by a mean 1.6 to 1.9 eV a molecule (47% to 57% of the mean size). Their spread doesn't show this error, and how it's shared among the steps is unknown.", "That check is of clean faces. Among spectators only two values were checked, water's binding among O on Ru and CO's barrier to burning among O on Rh (with 0.44 of a layer, against the measured 0.5), and the mean absolute error was 0.18 eV (20% of the mean size) in rev-vdW-DF2, 0.33 (37%) in r²SCAN+rVV10, 0.18 (21%) in optB88-vdW and 0.27 (30%) in RPBE. These are too few for a pass.", "A lower arrangement may exist. A fragment that is no step's reactant has seldom had such a start.", "Of 161 random states and tops on covered faces, a search twice as long from another seed found one lower by over 0.1 eV for 29 (18%), by 1.12 eV at most, and only a higher one for 25. It found one for 1 of the 2 that had none.", "In 14 random cases with no spin in the narrower cells, VASP's r²SCAN+rVV10 gave the saddles' heights over their two ends within 0.008 eV of this program's on average (1.0% of their mean size), and 0.04 eV at worst."], "outcome": "The top is a saddle that was converged on DFT's forces, with a negative curvature along its mode. DFT relaxations from its two sides gave the structures before and after it. Those could stop at 0.05 eV/Å, so either may be a shelf and no true minimum.", "top_above_the_reactants_eV": {"covered": {"optB88-vdW": 0.92, "RPBE": 1.14}, "clean": {"rev-vdW-DF2": 0.97, "r²SCAN+rVV10": 1.1, "optB88-vdW": 1.14, "RPBE": 1.58}}, "top_above_the_free_molecule_eV": {"covered": {"r²SCAN+rVV10": 0.15, "optB88-vdW": 0.08, "RPBE": 1.49, "signs": "agree"}, "clean": {"rev-vdW-DF2": 0.3, "r²SCAN+rVV10": 0.39, "optB88-vdW": 0.33, "RPBE": 1.95}}, "rise_of_the_top_from_the_clean_face_eV": {"r²SCAN+rVV10": -0.24, "optB88-vdW": -0.25, "RPBE": -0.45, "signs": "agree"}, "rates": {"about": "By transition-state theory, at kT/h over the highest in free energy of the top and the two sides, with no tunnelling, diffusion or count of equivalent paths. Where two fragments meet, a constant is per site, and is to be multiplied by both coverages. The adsorbate's atoms vibrate harmonically on a rigid slab, with imaginary modes and those under 50 cm⁻¹ raised to that, which understates the entropy of what is loosely bound. They leave out the layer's own vibrations and the entropy of its arrangements. The products apart have no energy here, so no rise to them is counted.", "°C": [200, 300, 400], "forward": {"rev-vdW-DF2_zero_point_change_to_the_top_eV": -0.09, "rev-vdW-DF2_prefactor_over_the_top_at_300_°C_per_s": "1.0e+12", "log10_rate_constant_per_s": {"rev-vdW-DF2": [3.9, 5.4, 6.4], "r²SCAN+rVV10": [4.0, 5.4, 6.4], "optB88-vdW": [3.2, 4.7, 5.8], "RPBE": [0.8, 2.8, 4.1], "range": [3.2, 2.6, 2.3], "range_without_RPBE": [0.8, 0.7, 0.6]}}, "from_the_gas": {"about": "Of an ideal gas that is trapped at every collision, and then either leaves or takes this step, on 15 sites a nm².", "collisions_per_site_and_s_at_10_Pa": [5600.0, 5100.0, 4700.0], "log10_chance_per_collision": {"rev-vdW-DF2": [-6.4, -6.0, -5.8], "r²SCAN+rVV10": [-6.3, -6.0, -5.7], "optB88-vdW": [-5.5, -5.3, -5.2], "RPBE": [-20.6, -17.8, -15.7], "range": [15.1, 12.5, 10.5], "range_without_RPBE": [0.9, 0.7, 0.6]}}}, "in_rev-vdW-DF2": {"apart": {"Ti(CH3)2Cp2*": "no bond to the slab"}, "along_the_path": {"before": {"eV_against_the_top_on_the_structures_mesh": -0.82, "parting_C18–H19_Å": 1.09, "bonded": "no bond to the slab"}, "top": {"eV_against_the_top_on_the_structures_mesh": 0.0, "parting_C18–H19_Å": 1.15, "bonded": "C to 1 Si"}, "after": {"eV_against_the_top_on_the_structures_mesh": -1.08, "parting_C18–H19_Å": 2.56, "bonded": "C to 1 Si; H to 1 Si"}}, "at_the_top": {"bonds_to_the_slab_Å": {"C18–Si(l)": [2.2]}, "own_bonds_Å": {"Ti1–C2": 2.15, "Ti1–C6": 2.16, "Ti1–C10": 2.48, "Ti1–C12": 2.38, "C10–C12": 1.4, "Ti1–C14": 2.42, "C12–C14": 1.44, "Ti1–C16": 2.53, "C14–C16": 1.4, "Ti1–C18": 2.61, "C10–C18": 1.45, "C16–C18": 1.46, "C18–H19": 1.15, "Ti1–C20": 2.35, "Ti1–C22": 2.39, "C20–C22": 1.42, "Ti1–C24": 2.42, "C22–C24": 1.41, "Ti1–C26": 2.41, "C24–C26": 1.42, "Ti1–C28": 2.38, "C20–C28": 1.42, "C26–C28": 1.41}, "bader_charge_e": -0.09, "bader_charges_e": {"Ti1": 1.7, "C2": -0.4, "C6": -0.37, "C10": -0.12, "C12": -0.13, "C14": -0.1, "C16": -0.1, "C18": -0.43, "C20": -0.18, "C22": -0.12, "C24": -0.1, "C26": -0.11}, "work_function_eV": {"the_layer_alone": 4.85, "with_it": 4.19}, "wavenumbers_cm-1": "96i 29 34 39 46 56 78 127 148 162 173 200 207 225 236 243 264 291 299 315 387 453 475 520 534 571 587 592 596 644 677 731 772 798 806 815 817 823 832 833 856 884 898 907 908 937 997 1010 1013 1052 1053 1056 1059 1103 1109 1126 1133 1193 1249 1286 1366 1368 1369 1379 1383 1393 1401 1407 1429 1435 1442 2306 2920 2923 2994 3001 3010 3021 3083 3110 3130 3131 3134 3136 3144 3156 3160", "structure_Å": "Ti1 0.00 0.00 4.59; C2 2.04 -0.21 3.93; H3 2.63 0.49 4.55; H4 2.23 0.04 2.88; H5 2.40 -1.23 4.12; C6 0.56 -0.35 6.65; H7 -0.31 -0.55 7.30; H8 1.12 0.49 7.08; H9 1.20 -1.24 6.66; C10 -1.97 -1.09 3.54; H11 -2.80 -0.52 3.13; C12 -1.82 -1.51 4.87; H13 -2.49 -1.27 5.69; C14 -0.63 -2.31 4.96; H15 -0.26 -2.79 5.86; C16 -0.04 -2.36 3.70; H17 0.86 -2.91 3.43; C18 -0.88 -1.64 2.76; H19 -1.25 -2.24 1.86; C20 -0.83 1.83 3.38; H21 -1.20 1.67 2.36; C22 0.49 2.18 3.75; H23 1.33 2.32 3.07; C24 0.53 2.29 5.15; H25 1.42 2.50 5.75; C26 -0.76 2.02 5.66; H27 -1.05 2.01 6.71; C28 -1.61 1.75 4.56; H29 -2.67 1.51 4.62; Si(l) 0.00 -0.64 1.00"}}, "notes": ["Ti(CH3)2Cp2* is taken as it lands from the gas, with no full bond from its Ti to the slab. A form with one may be much lower, and may be the one in which it lands on another face.", "In RPBE the reactant lies above the free molecule at this structure, so barriers and rates from that state mean little there."], "doubts": ["Some of these results are doubtful; see the notes after them."], "notes_on_the_results": {"doubts": ["Ti(CH3)2Cp2* has a pose 0.45 eV lower in rev-vdW-DF2 that counts as broken, though its Ti–C distance is only 2.71 Å, so its energy depends on where a bond is taken to end.", "In rev-vdW-DF2 2 of 4 starts of Ti(CH3)2Cp2* didn't stay as they were. The lowest of those became Ti(CH3)Cp2* + CH3*, 0.55 eV below the given state, which may be short-lived."]}, "run_times": ["a search for a fragment's layers with the learned potential PET-MAD (136 atoms): 6,369 s on 16 vCPUs (AMD EPYC).", "anneals by molecular dynamics, and relaxations with a learned potential, and not DFT (112 atoms): 98 s on one shared H100.", "relaxations with a learned potential, and not DFT (112 atoms): 3 s on one shared H100.", "rev-vdW-DF2 relaxation of a slab in our DFT code, 4 runs (112 atoms): 106 to 187 s each on 16 vCPUs (AMD EPYC).", "rev-vdW-DF2 single point on a slab in our DFT code, with a search for lower electronic states, 4 runs (112 to 141 atoms): 40 to 333 s each on 16 vCPUs (AMD EPYC).", "a search for a fragment's poses with the learned potential PET-MAD (141 atoms): 1,394 s on 16 vCPUs (AMD EPYC).", "a search for a step's saddles with the learned potential PET-MAD (141 atoms): 1,644 s on 16 vCPUs (Intel Xeon).", "rev-vdW-DF2 search for a saddle and its ends in our DFT code, with the learned potential PET-MAD choosing the steps (141 atoms): 2,973 s on 16 vCPUs (Intel Xeon).", "r²SCAN+rVV10 single point on a slab in our DFT code, with a search for lower electronic states, 2 runs (112 to 141 atoms): 175 to 186 s each on 16 vCPUs (AMD EPYC, Intel Xeon).", "optB88-vdW single point on a slab in our DFT code, with a search for lower electronic states, 2 runs (112 to 141 atoms): 55 to 81 s each on 16 vCPUs (AMD EPYC).", "RPBE single point on a slab in our DFT code, with a search for lower electronic states, 2 runs (112 to 141 atoms): 42 to 63 s each on 16 vCPUs (AMD EPYC, Intel Xeon).", "rev-vdW-DF2 force constants of an adsorbate by finite differences in our DFT code, 5 runs (141 atoms): 753 to 2,451 s each on 16 vCPUs (AMD EPYC, Intel Xeon)."]}